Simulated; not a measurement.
{"fragment": "NiF2", "formula": "NiF2", "face": "NiSi(111)", "about": "Part of a network of reactions for the thermal atomic layer deposition of NiSi on itself. The slab was cut from the crystal at rev-vdW-DF2's lattice (a = 5.156, b = 3.364, c = 5.600 Å), and is 8.2 Å thick, with its lowest 57% of atoms held and Ni and Si outermost. In rev-vdW-DF2 it had the lowest surface energy, by only 1 to 3%, of 39 endings of 9 low-index faces that aren't polar, each in its smallest cell, at chemical potentials midway between those of the film's equilibria with its two neighbouring solids. In rev-vdW-DF2's tests of this slab with Cl, CO and an adatom, a finer k-mesh than the energies' moved an energy of adsorption by up to 0.01 eV (0.8%), a wider cell (where the site was the same) by 0.009 eV (0.7%), and more held layers by 0.03 eV (2.3%), where the percentages are of those energies' mean size.", "method": "Plane-wave PAW DFT. rev-vdW-DF2 made the structures and vibrations, from starts that learned potentials proposed, and r²SCAN+rVV10, optB88-vdW and RPBE are single points on those structures. optB88-vdW is close kin to rev-vdW-DF2, so their agreement shows little, and RPBE has no dispersion, so it binds large fragments too weakly. A star marks what is adsorbed. Each fragment is alone in its cell on a clean face, where a film that grows is crowded and rough. Energies are electronic, with no zero-point energy unless they say so. The slab is Ni42Si48, with its lowest 51 atoms held, in a cell of 1.16 nm² by 22.5 Å, with a dipole correction. Its k-mesh is 2×2 shifted for structures and 3×3 shifted for energies, which are extrapolated from a Gaussian smearing of 0.2 eV. Each energy had a search for lower electronic states. rev-vdW-DF2's also tested for a magnet, and the other methods have spin only where it found one. Free molecules and solids were relaxed in rev-vdW-DF2 too, in cells and meshes of their own, and each method has one cutoff for them and the slab. Atoms count as bonded within 1.22 times the sum of their covalent radii plus 0.1 Å, and hollows of different stacking aren't told apart. Wavenumbers are with the slab held still, so by the reduced mass the stretch of a bond to one of its atoms is too low, by up to about half where that atom is much the lighter.", "search": "The learned potential PET-MAD relaxed 112 starts, which were made by docking it at random sites. It then tried 64 changes to the lowest. Another learned potential relaxed 144 more starts. DFT relaxed 3 of the proposed structures.", "known_errors": ["Against 9 binding energies of H, O and small molecules on Ru, Rh and Ir, derived from measurements, the mean absolute error was 0.33 eV (29% of the mean size) in rev-vdW-DF2, 0.49 (43%) in r²SCAN+rVV10, 0.33 (29%) in optB88-vdW and 0.29 (25%) in RPBE. In rev-vdW-DF2, all of them were too strong. RPBE's error is mostly that of NH₃ and two alkanes, which it binds too weakly or not at all. In rev-vdW-DF2, 7 differences between them of over 0.2 eV (0.61 on average) were 25% off, and 100% had the right sign. So rev-vdW-DF2 missed our pass mark (0.2 eV and 25%, with differences under 50% off and 85% right in sign). Trends between faces are barely tested. No measured case had a halogen, a precursor or a large ligand, or was on Mo or a compound.", "In all 26 whole reactions that were checked against tabulated enthalpies (of metal halides, carbonyls and RuO₄), all four methods put the way from the gaseous precursor to the film too far uphill, by a mean 1.6 to 1.9 eV a molecule (47% to 57% of the mean size). Their spread doesn't show this error, and how it's shared among the steps is unknown.", "A random 75 early fragments were searched again, about three times as hard and from another seed. In rev-vdW-DF2 that found a state over 0.1 eV lower (3% of a mean formation energy) in 6 of them, by at most 0.8 eV. The larger ones among them had had about 50 to 65 starts on PET-MAD, where later ones have 112."], "first_starts_that_became_something_else_on_PET-MAD": {"NiF* + F*": 55, "Ni* + 2 F*": 26}, "adsorption_energy_eV": {"reaction": "NiF2(g) → NiF2*", "unpaired_electrons_in_the_gas": 2, "rev-vdW-DF2": -4.41, "r²SCAN+rVV10": -4.37, "optB88-vdW": -4.37, "RPBE": -3.44, "range": "0.97 eV, 23% of their mean size (0.04 eV without RPBE)", "signs": "agree"}, "formation_energy_eV": {"reaction": "Ni(solid) + 2 HF(g) → NiF2* + H2(g)", "rev-vdW-DF2": -1.85, "r²SCAN+rVV10": -2.16, "optB88-vdW": -2.0, "RPBE": -1.39, "range": "0.77 eV, 42% of their mean size (0.31 eV without RPBE)", "signs": "agree"}, "desorption": {"about": "Whole, by detailed balance with an ideal gas, assuming that every collision sticks with no barrier, on 15 sites a nm². It may react sooner. The adsorbate's atoms vibrate harmonically on a rigid slab, with imaginary modes and those under 50 cm⁻¹ raised to that, which understates the entropy of what is loosely bound.", "°C": [200, 300, 400], "rev-vdW-DF2_zero_point_change_on_adsorbing_eV": 0.03, "free_energy_of_adsorption_at_10_Pa_eV": {"rev-vdW-DF2": [-3.11, -2.84, -2.58], "r²SCAN+rVV10": [-3.07, -2.8, -2.54], "optB88-vdW": [-3.07, -2.8, -2.54], "RPBE": [-2.13, -1.87, -1.61]}, "log10_rate_constant_per_s": {"rev-vdW-DF2": [-29.2, -21.1, -15.5], "r²SCAN+rVV10": [-28.7, -20.8, -15.2], "optB88-vdW": [-28.8, -20.8, -15.2], "RPBE": [-18.8, -12.6, -8.2], "range": [10.4, 8.5, 7.3], "range_without_RPBE": [0.5, 0.3, 0.3]}}, "in_rev-vdW-DF2": {"bonded": "Ni to 2 Ni and 3 Si; F to 1 Si (×2)", "bonds_to_the_slab_Å": {"Ni1–Si(s)": [2.12, 2.33, 2.34], "Ni1–Ni(s)": [2.52, 2.61], "F2–Si(s)": [1.75], "F3–Si(s)": [1.69]}, "own_bonds_Å": {"Ni1–F2": 2.03, "Ni1–F3": 2.21}, "bader_charge_e": -1.75, "bader_charges_e": {"Ni1": -0.09, "F2": -0.82, "F3": -0.84}, "work_function_eV": {"clean": 4.92, "with_it": 5.07}, "d_band_centre_of_the_bonded_atoms_when_clean_eV": -2.12, "largest_move_of_a_slab_atom_Å": 0.35, "wavenumbers_cm-1": "102 136 137 154 185 229 284 450 527", "poses_and_their_eV_above_it_on_the_structures_mesh": [["Ni to 2 Ni and 3 Si; F to 1 Si (×2)", 0.0], ["Ni to 2 Ni and 3 Si; F to 1 Si (×2)", 0.26]], "structure_Å": "Ni1 0.00 0.00 1.04; F2 -1.78 0.69 1.74; F3 1.13 1.79 1.68; Ni(s) -0.03 0.53 -1.52; Si(s) -1.94 0.74 -0.01; Si(s) -0.09 -1.65 -0.29; Ni(s) 2.03 -0.79 -0.23; Si(s) 1.46 1.54 0.04"}, "doubts": ["Some of these results are doubtful; see the notes after them."], "notes_on_the_results": {"doubts": ["In DFT 1 of its 3 starts didn't stay whole, and the lowest of those became Ni* + 2 F*, so this minimum may be a high and short-lived one, whose energy is no guide to how strongly the face binds it."]}, "run_times": ["a search for a fragment's poses with the learned potential PET-MAD (93 atoms): 711 s on 16 vCPUs (AMD EPYC).", "relaxations with a learned potential, and not DFT (93 atoms): 23 s on one shared H100.", "rev-vdW-DF2 relaxation of a slab, 4 runs (90 to 93 atoms): 40 to 183 s each on 16 vCPUs (AMD EPYC).", "rev-vdW-DF2 single point on a slab, with a search for lower electronic states, 3 runs (90 to 93 atoms): 17 to 432 s each on 16 vCPUs (AMD EPYC).", "r²SCAN+rVV10 single point on a slab, with a search for lower electronic states, 2 runs (90 to 93 atoms): 106 to 194 s each on 16 vCPUs (AMD EPYC).", "optB88-vdW single point on a slab, with a search for lower electronic states, 2 runs (90 to 93 atoms): 37 to 56 s each on 16 vCPUs (AMD EPYC, Intel Xeon).", "RPBE single point on a slab, with a search for lower electronic states, 2 runs (90 to 93 atoms): 27 to 58 s each on 16 vCPUs (AMD EPYC).", "rev-vdW-DF2 force constants of an adsorbate by finite differences in the DFT code (93 atoms): 321 s on 16 vCPUs (AMD EPYC)."]}